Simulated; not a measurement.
{"series": "on α-cristobalite SiO₂(101) with 4.9 single silanols per nm²: first Mg(EtCp)₂ binds at O–H and loses EtCp as EtCpH; and in this step HY replaces the grafted group's EtCp with Y, releasing EtCpH", "what_changes": "the molecule HY", "about": "These values are gathered from the members' own records, and the series may have further members that aren't given here. A pair of members is compared in the methods that have both. The methods disagree on it if two put it in opposite orders, each by more than any stated margin, and it's otherwise too close to tell if one is within that margin. Signs are counted likewise. A percentage is null where the mean size is within the margin. Agreement between methods doesn't show that they're right.", "quantities": [{"quantity": "the barrier from the lowest earlier minimum on the surface to the saddle, in eV", "methods_and_checks": ["Plane-wave PAW DFT on slabs in VASP 6.6.1, with no zero-point terms. A learned potential proposed the structures, r²SCAN+rVV10 converged them, and any other method is a single point on those. This sort of step missed our check against measurements. Against 4 measured apparent activation energies, of silanes with silica's OH and of water with Al–CH₃, with zero-point terms added, r²SCAN+rVV10 was off by 0.27 eV on average (31% of their mean size), and too low in 2. On the same structures the error was 0.26 eV (30%) in HSE06-D3(BJ), 0.28 eV (33%) in rev-vdW-DF2, 0.48 eV (56%) in RPBE. Of 5 differences over 0.3 eV between those cases, r²SCAN+rVV10 had the right sign in 3, and was off by 0.45 eV (55%) on average. One reference was measured in supercritical CO₂, and one is our slope through two measured rates. No barrier of a metal precursor, or on a nitride, was checked. As a rough test of energies, one molecule's ligand exchanges in r²SCAN+rVV10 released this share of a whole cycle's measured heat, which includes the film's condensation: 72% for Al₂O₃. These checks, and any counts of repeated searches, are from calculations in our DFT code, another code. On our DFT code's structures for 81 cases, VASP's barriers and energies differed from that code's by a mean 0.016 eV in r²SCAN+rVV10 (1.4% of their mean size), by 0.009 eV or less in HSE06-D3(BJ) and RPBE (under 1%), and by 0.031 eV in rev-vdW-DF2 (3%). In the 38 quickest of 64 cases that were repeated whole, r²SCAN+rVV10's values differed by a median 0.013 eV (1%). But three of those searches ended with another path or site, and had values up to fourfold, or 1.5 eV, apart. RPBE has no dispersion term, so can put a state that dispersion binds, as it does a large adsorbed molecule, far too high. The methods' agreement is therefore also counted without it. A value “on a cluster” is a hybrid's on the slab, corrected to the named method on a cluster that is cut from it, and so isn't independent of that hybrid's."], "members": [{"member": "H₂O", "r²SCAN+rVV10": 0.55, "HSE06-D3(BJ)": 0.58, "rev-vdW-DF2": 0.52, "RPBE": 0.48, "ωB97M-V on a cluster": 0.72}, {"member": "NH₃", "note": "Its own record lists a doubt.", "r²SCAN+rVV10": 1.35, "HSE06-D3(BJ)": 1.39, "rev-vdW-DF2": 1.25, "RPBE": 1.0, "ωB97M-V on a cluster": 1.56}], "agreement": {"margin": 0.03, "all methods but RPBE and ωB97M-V on a cluster": {"on_each_member's_sign": {"agree": 2, "disagree": 0}, "on_each_pair's_order": {"agree": 1, "disagree": 0}}, "all methods": {"on_each_member's_sign": {"agree": 2, "disagree": 0}, "on_each_pair's_order": {"agree": 1, "disagree": 0}}, "HSE06-D3(BJ) against r²SCAN+rVV10": {"on_each_member's_sign": {"agree": 2, "disagree": 0}, "on_each_pair's_order": {"agree": 1, "disagree": 0}, "mean_difference": 0.035, "mean_absolute_difference_as_percent_of_the_mean_size": 3.7, "mean_absolute_difference_in_changes_between_members_as_percent_of_their_mean_size": 1.2}, "rev-vdW-DF2 against r²SCAN+rVV10": {"on_each_member's_sign": {"agree": 2, "disagree": 0}, "on_each_pair's_order": {"agree": 1, "disagree": 0}, "mean_difference": -0.065, "mean_absolute_difference_as_percent_of_the_mean_size": 6.8, "mean_absolute_difference_in_changes_between_members_as_percent_of_their_mean_size": 8.8}, "RPBE against r²SCAN+rVV10": {"on_each_member's_sign": {"agree": 2, "disagree": 0}, "on_each_pair's_order": {"agree": 1, "disagree": 0}, "mean_difference": -0.21, "mean_absolute_difference_as_percent_of_the_mean_size": 22.1, "mean_absolute_difference_in_changes_between_members_as_percent_of_their_mean_size": 35.0}, "ωB97M-V on a cluster against r²SCAN+rVV10": {"on_each_member's_sign": {"agree": 2, "disagree": 0}, "on_each_pair's_order": {"agree": 1, "disagree": 0}, "mean_difference": 0.19, "mean_absolute_difference_as_percent_of_the_mean_size": 20.0, "mean_absolute_difference_in_changes_between_members_as_percent_of_their_mean_size": 5.0}}}, {"quantity": "the largest rise on the whole way from the reactants to the products, any desorption included, in eV", "methods_and_checks": ["Plane-wave PAW DFT on slabs in VASP 6.6.1, with no zero-point terms. A learned potential proposed the structures, r²SCAN+rVV10 converged them, and any other method is a single point on those. This sort of step missed our check against measurements. Against 4 measured apparent activation energies, of silanes with silica's OH and of water with Al–CH₃, with zero-point terms added, r²SCAN+rVV10 was off by 0.27 eV on average (31% of their mean size), and too low in 2. On the same structures the error was 0.26 eV (30%) in HSE06-D3(BJ), 0.28 eV (33%) in rev-vdW-DF2, 0.48 eV (56%) in RPBE. Of 5 differences over 0.3 eV between those cases, r²SCAN+rVV10 had the right sign in 3, and was off by 0.45 eV (55%) on average. One reference was measured in supercritical CO₂, and one is our slope through two measured rates. No barrier of a metal precursor, or on a nitride, was checked. As a rough test of energies, one molecule's ligand exchanges in r²SCAN+rVV10 released this share of a whole cycle's measured heat, which includes the film's condensation: 72% for Al₂O₃. These checks, and any counts of repeated searches, are from calculations in our DFT code, another code. On our DFT code's structures for 81 cases, VASP's barriers and energies differed from that code's by a mean 0.016 eV in r²SCAN+rVV10 (1.4% of their mean size), by 0.009 eV or less in HSE06-D3(BJ) and RPBE (under 1%), and by 0.031 eV in rev-vdW-DF2 (3%). In the 38 quickest of 64 cases that were repeated whole, r²SCAN+rVV10's values differed by a median 0.013 eV (1%). But three of those searches ended with another path or site, and had values up to fourfold, or 1.5 eV, apart. RPBE has no dispersion term, so can put a state that dispersion binds, as it does a large adsorbed molecule, far too high. The methods' agreement is therefore also counted without it. A value “on a cluster” is a hybrid's on the slab, corrected to the named method on a cluster that is cut from it, and so isn't independent of that hybrid's."], "members": [{"member": "H₂O", "r²SCAN+rVV10": 1.05, "HSE06-D3(BJ)": 1.02, "rev-vdW-DF2": 0.92, "RPBE": 0.48, "ωB97M-V on a cluster": 1.0}, {"member": "NH₃", "note": "Its own record lists a doubt.", "r²SCAN+rVV10": 1.35, "HSE06-D3(BJ)": 1.39, "rev-vdW-DF2": 1.25, "RPBE": 1.0, "ωB97M-V on a cluster": 1.56}], "agreement": {"margin": 0.03, "all methods but RPBE and ωB97M-V on a cluster": {"on_each_member's_sign": {"agree": 2, "disagree": 0}, "on_each_pair's_order": {"agree": 1, "disagree": 0}}, "all methods": {"on_each_member's_sign": {"agree": 2, "disagree": 0}, "on_each_pair's_order": {"agree": 1, "disagree": 0}}, "HSE06-D3(BJ) against r²SCAN+rVV10": {"on_each_member's_sign": {"agree": 2, "disagree": 0}, "on_each_pair's_order": {"agree": 1, "disagree": 0}, "mean_difference": 0.005, "mean_absolute_difference_as_percent_of_the_mean_size": 2.9, "mean_absolute_difference_in_changes_between_members_as_percent_of_their_mean_size": 23.3}, "rev-vdW-DF2 against r²SCAN+rVV10": {"on_each_member's_sign": {"agree": 2, "disagree": 0}, "on_each_pair's_order": {"agree": 1, "disagree": 0}, "mean_difference": -0.115, "mean_absolute_difference_as_percent_of_the_mean_size": 9.6, "mean_absolute_difference_in_changes_between_members_as_percent_of_their_mean_size": 10.0}, "RPBE against r²SCAN+rVV10": {"on_each_member's_sign": {"agree": 2, "disagree": 0}, "on_each_pair's_order": {"agree": 1, "disagree": 0}, "mean_difference": -0.46, "mean_absolute_difference_as_percent_of_the_mean_size": 38.3, "mean_absolute_difference_in_changes_between_members_as_percent_of_their_mean_size": 73.3}, "ωB97M-V on a cluster against r²SCAN+rVV10": {"on_each_member's_sign": {"agree": 2, "disagree": 0}, "on_each_pair's_order": {"agree": 1, "disagree": 0}, "mean_difference": 0.08, "mean_absolute_difference_as_percent_of_the_mean_size": 10.8, "mean_absolute_difference_in_changes_between_members_as_percent_of_their_mean_size": 86.7}}}, {"quantity": "the saddle's energy from the gas, in eV", "methods_and_checks": ["Plane-wave PAW DFT on slabs in VASP 6.6.1, with no zero-point terms. A learned potential proposed the structures, r²SCAN+rVV10 converged them, and any other method is a single point on those. This sort of step missed our check against measurements. Against 4 measured apparent activation energies, of silanes with silica's OH and of water with Al–CH₃, with zero-point terms added, r²SCAN+rVV10 was off by 0.27 eV on average (31% of their mean size), and too low in 2. On the same structures the error was 0.26 eV (30%) in HSE06-D3(BJ), 0.28 eV (33%) in rev-vdW-DF2, 0.48 eV (56%) in RPBE. Of 5 differences over 0.3 eV between those cases, r²SCAN+rVV10 had the right sign in 3, and was off by 0.45 eV (55%) on average. One reference was measured in supercritical CO₂, and one is our slope through two measured rates. No barrier of a metal precursor, or on a nitride, was checked. As a rough test of energies, one molecule's ligand exchanges in r²SCAN+rVV10 released this share of a whole cycle's measured heat, which includes the film's condensation: 72% for Al₂O₃. These checks, and any counts of repeated searches, are from calculations in our DFT code, another code. On our DFT code's structures for 81 cases, VASP's barriers and energies differed from that code's by a mean 0.016 eV in r²SCAN+rVV10 (1.4% of their mean size), by 0.009 eV or less in HSE06-D3(BJ) and RPBE (under 1%), and by 0.031 eV in rev-vdW-DF2 (3%). In the 38 quickest of 64 cases that were repeated whole, r²SCAN+rVV10's values differed by a median 0.013 eV (1%). But three of those searches ended with another path or site, and had values up to fourfold, or 1.5 eV, apart. RPBE has no dispersion term, so can put a state that dispersion binds, as it does a large adsorbed molecule, far too high. The methods' agreement is therefore also counted without it. A value “on a cluster” is a hybrid's on the slab, corrected to the named method on a cluster that is cut from it, and so isn't independent of that hybrid's."], "members": [{"member": "H₂O", "r²SCAN+rVV10": -0.52, "HSE06-D3(BJ)": -0.38, "rev-vdW-DF2": -0.52, "RPBE": -0.12, "ωB97M-V on a cluster": -0.29}, {"member": "NH₃", "note": "Its own record lists a doubt.", "r²SCAN+rVV10": 0.23, "HSE06-D3(BJ)": 0.35, "rev-vdW-DF2": 0.22, "RPBE": 0.51, "ωB97M-V on a cluster": 0.51}], "agreement": {"margin": 0.03, "all methods but RPBE and ωB97M-V on a cluster": {"on_each_member's_sign": {"agree": 2, "disagree": 0}, "on_each_pair's_order": {"agree": 1, "disagree": 0}}, "all methods": {"on_each_member's_sign": {"agree": 2, "disagree": 0}, "on_each_pair's_order": {"agree": 1, "disagree": 0}}, "HSE06-D3(BJ) against r²SCAN+rVV10": {"on_each_member's_sign": {"agree": 2, "disagree": 0}, "on_each_pair's_order": {"agree": 1, "disagree": 0}, "mean_difference": 0.13, "mean_absolute_difference_as_percent_of_the_mean_size": 34.7, "mean_absolute_difference_in_changes_between_members_as_percent_of_their_mean_size": 2.7}, "rev-vdW-DF2 against r²SCAN+rVV10": {"on_each_member's_sign": {"agree": 2, "disagree": 0}, "on_each_pair's_order": {"agree": 1, "disagree": 0}, "mean_difference": -0.005, "mean_absolute_difference_as_percent_of_the_mean_size": 1.3, "mean_absolute_difference_in_changes_between_members_as_percent_of_their_mean_size": 1.3}, "RPBE against r²SCAN+rVV10": {"on_each_member's_sign": {"agree": 2, "disagree": 0}, "on_each_pair's_order": {"agree": 1, "disagree": 0}, "mean_difference": 0.34, "mean_absolute_difference_as_percent_of_the_mean_size": 90.7, "mean_absolute_difference_in_changes_between_members_as_percent_of_their_mean_size": 16.0}, "ωB97M-V on a cluster against r²SCAN+rVV10": {"on_each_member's_sign": {"agree": 2, "disagree": 0}, "on_each_pair's_order": {"agree": 1, "disagree": 0}, "mean_difference": 0.255, "mean_absolute_difference_as_percent_of_the_mean_size": 68.0, "mean_absolute_difference_in_changes_between_members_as_percent_of_their_mean_size": 6.7}}}, {"quantity": "the adsorption energy, in eV", "methods_and_checks": ["Plane-wave PAW DFT on slabs in VASP 6.6.1, with no zero-point terms. A learned potential proposed the structures, r²SCAN+rVV10 converged them, and any other method is a single point on those. This sort of step missed our check against measurements. Against 4 measured apparent activation energies, of silanes with silica's OH and of water with Al–CH₃, with zero-point terms added, r²SCAN+rVV10 was off by 0.27 eV on average (31% of their mean size), and too low in 2. On the same structures the error was 0.26 eV (30%) in HSE06-D3(BJ), 0.28 eV (33%) in rev-vdW-DF2, 0.48 eV (56%) in RPBE. Of 5 differences over 0.3 eV between those cases, r²SCAN+rVV10 had the right sign in 3, and was off by 0.45 eV (55%) on average. One reference was measured in supercritical CO₂, and one is our slope through two measured rates. No barrier of a metal precursor, or on a nitride, was checked. As a rough test of energies, one molecule's ligand exchanges in r²SCAN+rVV10 released this share of a whole cycle's measured heat, which includes the film's condensation: 72% for Al₂O₃. These checks, and any counts of repeated searches, are from calculations in our DFT code, another code. On our DFT code's structures for 81 cases, VASP's barriers and energies differed from that code's by a mean 0.016 eV in r²SCAN+rVV10 (1.4% of their mean size), by 0.009 eV or less in HSE06-D3(BJ) and RPBE (under 1%), and by 0.031 eV in rev-vdW-DF2 (3%). In the 38 quickest of 64 cases that were repeated whole, r²SCAN+rVV10's values differed by a median 0.013 eV (1%). But three of those searches ended with another path or site, and had values up to fourfold, or 1.5 eV, apart. RPBE has no dispersion term, so can put a state that dispersion binds, as it does a large adsorbed molecule, far too high. The methods' agreement is therefore also counted without it. A value “on a cluster” is a hybrid's on the slab, corrected to the named method on a cluster that is cut from it, and so isn't independent of that hybrid's."], "members": [{"member": "H₂O", "r²SCAN+rVV10": -1.07, "HSE06-D3(BJ)": -0.95, "rev-vdW-DF2": -0.96, "RPBE": -0.44, "ωB97M-V on a cluster": -1.01}, {"member": "NH₃", "note": "Its own record lists a doubt.", "r²SCAN+rVV10": -1.12, "HSE06-D3(BJ)": -1.04, "rev-vdW-DF2": -1.04, "RPBE": -0.49, "ωB97M-V on a cluster": -1.06}], "agreement": {"margin": 0.03, "all methods but RPBE and ωB97M-V on a cluster": {"on_each_member's_sign": {"agree": 2, "disagree": 0}, "on_each_pair's_order": {"agree": 1, "disagree": 0}}, "all methods": {"on_each_member's_sign": {"agree": 2, "disagree": 0}, "on_each_pair's_order": {"agree": 1, "disagree": 0}}, "HSE06-D3(BJ) against r²SCAN+rVV10": {"on_each_member's_sign": {"agree": 2, "disagree": 0}, "on_each_pair's_order": {"agree": 1, "disagree": 0}, "mean_difference": 0.1, "mean_absolute_difference_as_percent_of_the_mean_size": 9.1, "mean_absolute_difference_in_changes_between_members_as_percent_of_their_mean_size": 80.0}, "rev-vdW-DF2 against r²SCAN+rVV10": {"on_each_member's_sign": {"agree": 2, "disagree": 0}, "on_each_pair's_order": {"agree": 1, "disagree": 0}, "mean_difference": 0.095, "mean_absolute_difference_as_percent_of_the_mean_size": 8.7, "mean_absolute_difference_in_changes_between_members_as_percent_of_their_mean_size": 60.0}, "RPBE against r²SCAN+rVV10": {"on_each_member's_sign": {"agree": 2, "disagree": 0}, "on_each_pair's_order": {"agree": 1, "disagree": 0}, "mean_difference": 0.63, "mean_absolute_difference_as_percent_of_the_mean_size": 57.5, "mean_absolute_difference_in_changes_between_members_as_percent_of_their_mean_size": 0.0}, "ωB97M-V on a cluster against r²SCAN+rVV10": {"on_each_member's_sign": {"agree": 2, "disagree": 0}, "on_each_pair's_order": {"agree": 1, "disagree": 0}, "mean_difference": 0.06, "mean_absolute_difference_as_percent_of_the_mean_size": 5.5, "mean_absolute_difference_in_changes_between_members_as_percent_of_their_mean_size": 0.0}}}, {"quantity": "the reaction energy, in eV", "methods_and_checks": ["Plane-wave PAW DFT on slabs in VASP 6.6.1, with no zero-point terms. A learned potential proposed the structures, r²SCAN+rVV10 converged them, and any other method is a single point on those. This sort of step missed our check against measurements. Against 4 measured apparent activation energies, of silanes with silica's OH and of water with Al–CH₃, with zero-point terms added, r²SCAN+rVV10 was off by 0.27 eV on average (31% of their mean size), and too low in 2. On the same structures the error was 0.26 eV (30%) in HSE06-D3(BJ), 0.28 eV (33%) in rev-vdW-DF2, 0.48 eV (56%) in RPBE. Of 5 differences over 0.3 eV between those cases, r²SCAN+rVV10 had the right sign in 3, and was off by 0.45 eV (55%) on average. One reference was measured in supercritical CO₂, and one is our slope through two measured rates. No barrier of a metal precursor, or on a nitride, was checked. As a rough test of energies, one molecule's ligand exchanges in r²SCAN+rVV10 released this share of a whole cycle's measured heat, which includes the film's condensation: 72% for Al₂O₃. These checks, and any counts of repeated searches, are from calculations in our DFT code, another code. On our DFT code's structures for 81 cases, VASP's barriers and energies differed from that code's by a mean 0.016 eV in r²SCAN+rVV10 (1.4% of their mean size), by 0.009 eV or less in HSE06-D3(BJ) and RPBE (under 1%), and by 0.031 eV in rev-vdW-DF2 (3%). In the 38 quickest of 64 cases that were repeated whole, r²SCAN+rVV10's values differed by a median 0.013 eV (1%). But three of those searches ended with another path or site, and had values up to fourfold, or 1.5 eV, apart. RPBE has no dispersion term, so can put a state that dispersion binds, as it does a large adsorbed molecule, far too high. The methods' agreement is therefore also counted without it. A value “on a cluster” is a hybrid's on the slab, corrected to the named method on a cluster that is cut from it, and so isn't independent of that hybrid's."], "members": [{"member": "H₂O", "r²SCAN+rVV10": -0.02, "HSE06-D3(BJ)": 0.07, "rev-vdW-DF2": -0.12, "RPBE": -0.45, "ωB97M-V on a cluster": -0.03}, {"member": "NH₃", "note": "Its own record lists a doubt.", "r²SCAN+rVV10": 1.19, "HSE06-D3(BJ)": 1.23, "rev-vdW-DF2": 1.08, "RPBE": 0.65}], "agreement": {"margin": 0.03, "all methods but RPBE and ωB97M-V on a cluster": {"on_each_member's_sign": {"agree": 1, "disagree": 1}, "on_each_pair's_order": {"agree": 1, "disagree": 0}}, "all methods": {"on_each_member's_sign": {"agree": 1, "disagree": 1}, "on_each_pair's_order": {"agree": 1, "disagree": 0}}, "HSE06-D3(BJ) against r²SCAN+rVV10": {"on_each_member's_sign": {"agree": 1, "disagree": 0, "too_close_to_tell": 1}, "on_each_pair's_order": {"agree": 1, "disagree": 0}, "mean_difference": 0.065, "mean_absolute_difference_as_percent_of_the_mean_size": 10.7, "mean_absolute_difference_in_changes_between_members_as_percent_of_their_mean_size": 4.1}, "rev-vdW-DF2 against r²SCAN+rVV10": {"on_each_member's_sign": {"agree": 1, "disagree": 0, "too_close_to_tell": 1}, "on_each_pair's_order": {"agree": 1, "disagree": 0}, "mean_difference": -0.105, "mean_absolute_difference_as_percent_of_the_mean_size": 17.4, "mean_absolute_difference_in_changes_between_members_as_percent_of_their_mean_size": 0.8}, "RPBE against r²SCAN+rVV10": {"on_each_member's_sign": {"agree": 1, "disagree": 0, "too_close_to_tell": 1}, "on_each_pair's_order": {"agree": 1, "disagree": 0}, "mean_difference": -0.485, "mean_absolute_difference_as_percent_of_the_mean_size": 80.2, "mean_absolute_difference_in_changes_between_members_as_percent_of_their_mean_size": 9.1}}}]}